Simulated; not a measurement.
{"reaction": "[Ir(H₂O)₆]³⁺ + NO₃⁻ ⇌ [Ir(NO₃)(H₂O)₅]²⁺ + H₂O", "what": "Binding of NO₃⁻, to give Ir(III) with 1 × nitrate, at a net charge of +2", "ligand": {"name": "nitrate", "as_a_neutral_molecule": "HNO₃", "SMILES_without_its_movable_protons,_and_with_its_donors_numbered": "[O-:1][N+]([O-:2])=[O:3]"}, "about": "An equilibrium in water at 25 °C and infinite dilution, of the sort that decides what wet etches, cleans and polishes dissolve and keep in solution. A complex here has one central atom, and is given in its lowest form found, with whatever number of bound waters that has. Ions and ligands are crossed to fill series, so many of these species would really precipitate, polymerise or react further, or form too slowly to be seen, and none of that is considered.", "series": ["Binding of NO₃⁻, to give M(III) with 1 × nitrate, at a net charge of +2", "Binding of L, with a charge of −1, to give Ir(III) with 1 × L, at a net charge of +2", "Binding of NO₃⁻, to give Ir(III) with n × nitrate, at a net charge of +3 − n"], "method": {"solvent": "There are two models of the water, both inside a continuum. The fuller one gives each solute 12 explicit outer waters, beyond any that are bound to its centre. The other has no outer waters. The continuum has no hydrogen bonds, and hydrates small or highly charged ions too weakly, so without outer waters a reaction that neutralises charge is often too favourable by many powers of ten.", "structures": "The learned potential OrbMol-v2, with a cheap continuum and corrections from DFT, searched the number of bound waters, the donors, the protons' places, the shape and the conformation. The lowest forms were then relaxed in B3LYP-D4 by PySCF, in C-PCM water with SMD's radii, with def2-SVP on H to F, def2-TZVP on heavier atoms (less the main groups' f functions), and diffuse functions on N, chalcogens and halogens. They were ranked by their free energy in ωB97M-V, the main method, less 8 kJ/mol for each bound water, which is our estimate of its gain from outer waters. The lowest was given outer waters, as were any close second and any likely form with one or two more bound waters, which may last only among outer ones. The lowest of those was then taken, by that method and the potential's vibrations, or by DFT's own where those were in doubt. It's used in every method. The model with no outer waters uses the form from which that cluster was begun, which needn't be its own lowest. Except under its clusters, a species is described below as it is with no outer waters.", "outer_waters": "The learned potential searched about 250 arrangements of the outer waters on that form, and B3LYP-D4 relaxed the whole of the likeliest cluster in which the solute keeps its protons and ligands. Its vibrations are from one-sided differences of DFT's forces, less the potential's estimate of their anharmonic error. A solute X has the chemical potential of X(H₂O)₁₂, less that of (H₂O)₁₂ at a twelfth of the liquid's concentration. One minimum so stands for the liquid's many arrangements. Bound waters may come off as it relaxes, which leaves more than 12 outer ones, and those further ones are subtracted at water's own chemical potential. The solute's conformation isn't searched again among the waters, so it may keep an inner hydrogen bond that they would really open. A free ligand, or an ion with only water's ligands, usually has the mean of two or three independent searches. Any CCSD(T) value with outer waters is ωB97M-V's, plus what CCSD(T) changes in the reaction without them, in which each proton is for this counted as H₃O⁺ less H₂O. There is none if a species has another form among the waters.", "free_energies": "All methods share the terms for nuclear motion: a rigid rotor with B3LYP-D4's unscaled harmonic vibrations, from differences of its forces, with Grimme's free-rotor entropy for modes under about 100 cm⁻¹. Small imaginary wavenumbers, which waters' nearly free turns often give, count as real. The terms include the spin's multiplicity and the symmetry number, which for a complex and its clusters is that of its donors on the nearest ideal polyhedron, halved if it's chiral and its ligand isn't. A linear complex has the whole molecule's, if that is larger. Other forms, conformers and orbital degeneracy aren't counted. Solutes are at 1 mol/L, and water is the pure liquid.", "energies": "Final energies are single points by PySCF, in the def2-TZVPD basis with density fitting, in SMD's continuum of water at 25 °C, with SMD18's radii for Br and I and at least 2 Å for each metal. Elements past Kr have def2's scalar-relativistic core potentials, and there is no other relativity, no spin–orbit coupling and no counterpoise correction. The second continuum is C-PCM, with 1.2 times the van der Waals radii (1.32 Å for H, and at least 2.4 Å for metals) and no surface tensions. The values in a vacuum are on the same structures. There most ions with two or more negative charges don't bind their last electrons, which only the basis holds in. CCSD(T) is a composite estimate of its basis limit in a vacuum, with ωB97M-V's solvation energy added: Hartree–Fock in quadruple zeta, MP2's correlation extrapolated from triple and quadruple zeta (both by PySCF), and Psi4's DLPNO-CCSD(T) less its local MP2 in triple zeta, with its normal cut-offs, but for a tight one on pairs and looser ones on triples. The bases are jun-cc-pV(n+d)Z for H, B to F and Al to Cl, cc-pwCVnZ for the d block, and aug-cc-pwCVnZ less its highest diffuse shell for the heavier p block, with core potentials from Cu on. The d block's outer cores and the heavier p block's d shells are correlated, and other cores are frozen. On 14 small reactions of ours, the local approximation was 0.014 eV (0.6% of their mean size) from canonical CCSD(T) on average, and at most 0.04 eV (3%), and bound every complex a little too weakly.", "water": "With outer waters, a water molecule's chemical potential is the step from (H₂O)₁₂ to (H₂O)₁₃, by the means of about 16 searches of each. Without them, it's that of one molecule in the continuum, at 55.34 mol/L.", "properties": "Charges, spins and Wiberg's bond orders are of ωB97M-V's orbitals in SMD, in intrinsic atomic orbitals that are built on the free atoms' Hartree–Fock orbitals. The frontier levels are that calculation's too, where the lowest empty one is often a diffuse state, and the dipole is about the centre of mass.", "tests": "Of 464 species that were searched again with twice the starts, 13 came out over 14 kJ/mol lower with outer waters, which is 2.5 powers of ten in a constant, and 13 as much higher. The largest fall was 25 kJ/mol. Of 925 searches of outer waters on ions that had several, 1 ended over 25 kJ/mol above their middle one, or the lower of two. Such a stray is left out, but wouldn't be noticed in a complex with a ligand, which nearly always has only one. In 189 reactions with no outer waters, ωB97M-V/def2-QZVPPD was 2.9 kJ/mol from the main method on average (4.2% of their free energies' mean size). In 189 reactions with no outer waters, ωB97M-V by Psi4 was 0.9 kJ/mol from the main method on average (1.3% of their free energies' mean size).", "runs": "The runs below include those on rival forms, whose warnings needn't apply to the forms that are used."}, "results": [{"model": "with 12 outer waters", "equation": "[Ir(H₂O)₆]³⁺ + NO₃⁻ ⇌ [Ir(NO₃)(H₂O)₅]²⁺ + H₂O", "known_error": "Against 553 binding constants that were measured, or follow from measured constants, ωB97M-V's values with 12 outer waters were 2.5 powers of ten off on average (50% of their mean size), with a mean error of +1.8. The other methods' average misses were: PBE0-D3(BJ) 3.3, r²SCAN-D4 2.9, CCSD(T) 2.5 (on 131). Between like-charged cases that differ only in the ion or the ligand, the 2741 changes were off by 67% of their measured mean size, and 92% of the 1754 of a power of ten or more had the right sign. Within one oxidation state, the 2708 changes were off by 67% of their measured mean size, and 92% of the 1736 of a power of ten or more had the right sign. The check of ωB97M-V, whose marks were 2 powers of ten, 50% and 85%, was missed. For the 270 with a ligand that we class, like this one, as binding by one donor, the mean error was +0.3, with a standard deviation of 1.9. For the 51 with this case's charges, the mean error was +0.3, with a standard deviation of 2.1. For the 27 with this ligand, the mean error was +0.6, with a standard deviation of 1.5. Too few have this ion to give an error for those.", "scatter": "Independent searches of one solute's outer waters scatter by about 6 kJ/mol, which here is a standard deviation of about 1.3 in the value.", "log₁₀ K of binding": {"ωB97M-V": -0.6, "PBE0-D3(BJ)": 0.1, "r²SCAN-D4": 1.2, "CCSD(T)": 1.8}, "agreement": "The 4 methods differ in sign, and span 2.4. They share the structures and the model of the water, whose errors aren't in that spread."}, {"model": "with no outer waters", "equation": "[Ir(H₂O)₆]³⁺ + NO₃⁻ ⇌ [Ir(NO₃)(H₂O)₅]²⁺ + H₂O", "known_error": "Against 553 binding constants that were measured, or follow from measured constants, ωB97M-V's values with no outer waters were 9.3 powers of ten off on average (185% of their mean size), with a mean error of +9.3. The other methods' average misses were: PBE0-D3(BJ) 10.0, r²SCAN-D4 10.1, LC-ωPBE-D3(BJ) 10.4, CCSD(T) 9.1 (on 188). Between like-charged cases that differ only in the ion or the ligand, the 2741 changes were off by 121% of their measured mean size, and 93% of the 1754 of a power of ten or more had the right sign. Within one oxidation state, the 2708 changes were off by 120% of their measured mean size, and 93% of the 1736 of a power of ten or more had the right sign. The check of ωB97M-V, whose marks were 2 powers of ten, 50% and 85%, was missed. For the 270 with a ligand that we class, like this one, as binding by one donor, the mean error was +6.9, with a standard deviation of 5.1. For the 51 with this case's charges, the mean error was +10.5, with a standard deviation of 5.4. For the 27 with this ligand, the mean error was +2.0, with a standard deviation of 1.7. Too few have this ion to give an error for those.", "log₁₀ K of binding": {"ωB97M-V": 5.5, "PBE0-D3(BJ)": 5.7, "r²SCAN-D4": 7.6, "LC-ωPBE-D3(BJ)": 4.7, "CCSD(T)": 7.9}, "agreement": "The 5 methods agree in sign, and span 3.2, or 58% of ωB97M-V's value. They share the structures and the model of the water, whose errors aren't in that spread.", "in_another_continuum": {"ωB97M-V in C-PCM": 10.5}}], "free_energy's_parts_kJ_per_mol": {"ωB97M-V energy in a vacuum": -1201.3, "ωB97M-V SMD solvation": 1160.0, "B3LYP-D4 nuclear motion, with spin and symmetry": 9.9, "total with no outer waters": -31.4, "ωB97M-V change to the model with outer waters": 34.8, "total with 12 outer waters": 3.4}, "second_search": {"about": "The species were searched again, with twice the starts and other random numbers, and their outer waters once more. The record's other values are the first search's.", "equation": "[Ir(H₂O)₆]³⁺ + NO₃⁻ ⇌ [Ir(NO₃)(H₂O)₅]²⁺ + H₂O", "ωB97M-V's log₁₀ K of binding": {"with 12 outer waters": 1.4, "with no outer waters": 5.6}, "ωB97M-V_free_energy_above_the_first_search's_form_with_no_outer_waters_kJ_per_mol": {"[Ir(H₂O)₆]³⁺": -0.2, "NO₃⁻": 0.0, "[Ir(NO₃)(H₂O)₅]²⁺": -0.6}}, "species": [{"species": "[Ir(H₂O)₆]³⁺", "spin": "singlet", "spins_tried": ["singlet"], "coordination_number": 6, "shape": "octahedral", "bonds_to_the_centre": [{"donor": "H₂O", "B3LYP-D4_lengths_Å": [2.059, 2.059, 2.06, 2.06, 2.06, 2.06], "ωB97M-V_bond_orders": [0.39, 0.39, 0.39, 0.39, 0.39, 0.39]}], "ωB97M-V_charges_e": {"Ir": 1.42, "H₂O, on average": 0.26}, "most_positive_proton": {"on": "O", "ωB97M-V_charge_e": 0.458, "B3LYP-D4_bond_length_Å": 0.976}, "ωB97M-V_levels_eV": {"highest filled": -10.728, "lowest empty": 0.213}, "ωB97M-V_dipole_D": 6.64, "ωB97M-V_SMD_solvation_energy_kJ_per_mol": -2016.6, "CCSD_T1_diagnostic": 0.0139, "B3LYP-D4_zero_point_energy_kJ_per_mol": 412.2, "B3LYP-D4_symmetric_stretch_of_the_bonds_to_the_centre_cm⁻¹": 523, "symmetry_number": 24, "searched": {"relaxations by the learned potential": 264, "constitutions ranked by DFT": 4, "forms that DFT began to relax": 5}, "its_clusters_with_outer_waters": [{"hydrogen_bonds_given_to_the_outer_waters": 12, "hydrogen_bonds_taken_from_them": 3, "ωB97M-V_charge_on_them_e": 0.99, "B3LYP-D4_bonds_to_the_centre_Å": {"H₂O": [2.054, 2.056, 2.067, 2.069, 2.071, 2.079]}, "ωB97M-V_chemical_potential_less_that_with_no_outer_waters_kJ_per_mol": -102.0}, {"hydrogen_bonds_given_to_the_outer_waters": 12, "hydrogen_bonds_taken_from_them": 2, "ωB97M-V_charge_on_them_e": 0.99, "B3LYP-D4_bonds_to_the_centre_Å": {"H₂O": [2.05, 2.05, 2.054, 2.073, 2.081, 2.084]}, "ωB97M-V_chemical_potential_less_that_with_no_outer_waters_kJ_per_mol": -105.2}, {"hydrogen_bonds_given_to_the_outer_waters": 12, "hydrogen_bonds_taken_from_them": 3, "ωB97M-V_charge_on_them_e": 1.0, "B3LYP-D4_bonds_to_the_centre_Å": {"H₂O": [2.056, 2.058, 2.064, 2.066, 2.076, 2.078]}, "ωB97M-V_chemical_potential_less_that_with_no_outer_waters_kJ_per_mol": -105.7}]}, {"species": "NO₃⁻", "spin": "singlet", "ωB97M-V_most_negative_donor's_charge_e": -0.6, "ωB97M-V_levels_eV": {"highest filled": -9.76, "lowest empty": 1.329}, "ωB97M-V_dipole_D": 0.0, "ωB97M-V_SMD_solvation_energy_kJ_per_mol": -255.6, "CCSD_T1_diagnostic": 0.0188, "B3LYP-D4_zero_point_energy_kJ_per_mol": 36.6, "symmetry_number": 6, "searched": {"relaxations by the learned potential": 132, "constitutions ranked by DFT": 1, "forms that DFT began to relax": 1}, "its_clusters_with_outer_waters": [{"hydrogen_bonds_given_to_the_outer_waters": 0, "hydrogen_bonds_taken_from_them": 5, "ωB97M-V_charge_on_them_e": -0.22, "ωB97M-V_chemical_potential_less_that_with_no_outer_waters_kJ_per_mol": 8.0}, {"hydrogen_bonds_given_to_the_outer_waters": 0, "hydrogen_bonds_taken_from_them": 5, "ωB97M-V_charge_on_them_e": -0.22, "ωB97M-V_chemical_potential_less_that_with_no_outer_waters_kJ_per_mol": 6.3}, {"hydrogen_bonds_given_to_the_outer_waters": 0, "hydrogen_bonds_taken_from_them": 6, "ωB97M-V_charge_on_them_e": -0.24, "ωB97M-V_chemical_potential_less_that_with_no_outer_waters_kJ_per_mol": 8.5}]}, {"species": "[Ir(NO₃)(H₂O)₅]²⁺", "spin": "singlet", "spins_tried": ["singlet"], "coordination_number": 6, "shape": "octahedral", "opposite_each_other": ["H₂O and H₂O", "H₂O and H₂O", "H₂O and O of NO₃"], "bonds_to_the_centre": [{"donor": "O of NO₃", "B3LYP-D4_lengths_Å": [2.034], "ωB97M-V_bond_orders": [0.44]}, {"donor": "H₂O", "B3LYP-D4_lengths_Å": [2.06, 2.062, 2.063, 2.064, 2.07], "ωB97M-V_bond_orders": [0.4, 0.39, 0.39, 0.38, 0.36]}], "ωB97M-V_charges_e": {"Ir": 1.4, "NO₃": -0.66, "H₂O, on average": 0.25}, "most_positive_proton": {"on": "O", "ωB97M-V_charge_e": 0.456, "B3LYP-D4_bond_length_Å": 0.976}, "ωB97M-V_levels_eV": {"highest filled": -10.445, "lowest empty": 0.282}, "ωB97M-V_dipole_D": 21.46, "ωB97M-V_SMD_solvation_energy_kJ_per_mol": -1081.4, "CCSD_T1_diagnostic": 0.0173, "B3LYP-D4_zero_point_energy_kJ_per_mol": 387.1, "symmetry_number": 4, "searched": {"relaxations by the learned potential": 352, "constitutions ranked by DFT": 9, "forms that DFT began to relax": 7}, "B3LYP-D4_harmonic_wavenumbers_cm⁻¹": "52i 58 76 82 116 156 166 175 183 187 203 209 215 227 235 241 286 346 472 476 479 498 516 658 667 674 686 713 739 804 811 849 864 871 877 890 1030 1305 1534 1591 1603 1605 1610 1614 3630 3663 3680 3685 3688 3730 3735 3748 3752 3754", "B3LYP-D4_atoms_Å": "Ir 0.000 0.000 0.000; O 0.910 -0.631 -1.706; N 2.193 -0.479 -1.929; O 2.898 0.058 -1.070; O 2.610 -0.890 -3.000; O -0.867 -1.871 0.043; O -1.042 0.608 1.682; O -1.504 0.657 -1.251; O 0.836 1.883 -0.093; O 1.492 -0.702 1.236; H -1.800 -1.863 0.328; H -0.407 -2.489 0.642; H -1.344 -0.131 2.244; H -1.839 1.131 1.474; H -1.515 1.627 -1.356; H -2.399 0.409 -0.954; H 0.722 2.396 0.729; H 1.798 1.847 -0.261; H 2.367 -0.501 0.846; H 1.481 -0.294 2.122", "its_clusters_with_outer_waters": [{"hydrogen_bonds_given_to_the_outer_waters": 9, "hydrogen_bonds_taken_from_them": 3, "ωB97M-V_charge_on_them_e": 0.75, "B3LYP-D4_bonds_to_the_centre_Å": {"O of NO₃": [2.046], "H₂O": [2.057, 2.064, 2.064, 2.064, 2.068]}, "ωB97M-V_chemical_potential_less_that_with_no_outer_waters_kJ_per_mol": -70.9}], "the_first_cluster's_B3LYP-D4_atoms_Å": "Ir 0.000 0.000 0.000; O 1.415 0.002 -1.478; N 2.335 0.892 -1.685; O 2.384 1.920 -0.991; O 3.132 0.662 -2.586; O -0.242 -1.967 -0.578; O -1.472 -0.189 1.433; O -1.382 0.646 -1.390; O 0.202 1.972 0.550; O 1.440 -0.604 1.356; H -1.109 -2.102 -1.040; H -0.174 -2.644 0.165; H -1.158 -0.810 2.163; H -2.342 -0.528 1.068; H -2.105 1.202 -0.957; H -1.854 -0.126 -1.791; H 0.294 2.105 1.547; H 1.036 2.277 0.133; H 2.082 0.135 1.603; H 1.014 -0.945 2.190; O -3.833 -0.701 0.337; H -3.932 0.255 0.112; H -4.595 -0.939 0.886; O -0.217 -1.714 3.104; H -0.300 -1.824 4.083; H -0.157 -2.604 2.681; O -2.447 2.217 2.475; H -2.156 1.314 2.221; H -3.165 2.087 3.113; O -4.560 3.955 -1.595; H -5.450 3.730 -1.909; H -4.070 4.188 -2.400; O -3.352 1.932 -0.214; H -3.798 2.668 -0.702; H -3.115 2.269 0.676; O 2.773 -3.050 0.761; H 3.489 -3.183 1.400; H 2.461 -2.134 0.916; O 0.169 -3.721 1.340; H 1.147 -3.731 1.212; H -0.155 -4.647 1.217; O -0.739 -6.286 1.007; H -1.230 -6.413 0.179; H -1.359 -6.561 1.701; O 0.242 2.411 3.127; H 0.475 1.622 3.641; H -0.740 2.460 3.167; O -2.588 -1.739 -1.827; H -3.038 -2.210 -2.544; H -3.256 -1.548 -1.126; O 3.171 1.290 1.852; H 2.783 1.973 2.424; H 3.221 1.707 0.974; O -0.445 -1.991 5.802; H 0.292 -1.592 6.291; H -1.238 -1.567 6.168"}], "run_times": ["a search by a learned potential (OrbMol-v2, with a cheap continuum), with single points by B3LYP-D4 in C-PCM water in PySCF, 4 runs (3 to 23 atoms): 18 to 249 s each on 8 vCPUs (AMD EPYC, Intel Xeon).", "relaxation of the likeliest forms by B3LYP-D4 in C-PCM water, in PySCF, 5 runs (19 to 23 atoms): 135 to 829 s each on 8 vCPUs (AMD EPYC, Intel Xeon).", "a search by a learned potential (OrbMol-v2, with a cheap continuum), with single points and forces by B3LYP-D4 in C-PCM water in PySCF, 2 runs (19 to 23 atoms): 163 to 384 s each on 8 vCPUs (AMD EPYC).", "relaxation of the likeliest forms by B3LYP-D4 in C-PCM water, in PySCF, 3 runs (3 to 4 atoms): 17 to 21 s each on 4 vCPUs (AMD EPYC).", "vibrations by B3LYP-D4 in C-PCM water, in PySCF, 3 runs (3 to 4 atoms): 5 to 17 s each on 4 vCPUs (AMD EPYC, Intel Xeon).", "def2-TZVPD single points in PySCF, in four functionals in SMD water, and in ωB97M-V also in C-PCM and a vacuum, 18 runs (3 to 20 atoms): 11 to 805 s each on 4 vCPUs (AMD EPYC, Intel Xeon).", "vibrations by B3LYP-D4 in C-PCM water, in PySCF, 4 runs (19 to 20 atoms): 251 to 579 s each on 16 vCPUs (AMD EPYC, Intel Xeon).", "a search of outer waters by a learned potential (OrbMol-v2, with a cheap continuum), 10 runs (40 to 56 atoms): 487 to 1,269 s each on 32 vCPUs (AMD EPYC, Intel Xeon).", "relaxation with outer waters by B3LYP-D4 in C-PCM water, in PySCF, 10 runs (40 to 56 atoms): 299 to 1,045 s each on 16 vCPUs (AMD EPYC, Intel Xeon).", "vibrations with outer waters by B3LYP-D4 in C-PCM water, in PySCF, 18 runs (40 to 56 atoms): 1,091 to 5,123 s each on 32 vCPUs (AMD EPYC, Intel Xeon).", "def2-TZVPD single points in PySCF, in three functionals in SMD water, 4 runs (55 atoms): 1,160 to 1,397 s each on 16 vCPUs (AMD EPYC, Intel Xeon).", "def2-TZVPD single points in PySCF, in three functionals in SMD water, 4 runs (40 atoms): 998 to 1,129 s each on 8 vCPUs (AMD EPYC, Intel Xeon).", "def2-TZVPD single points in PySCF, in three functionals in SMD water, 2 runs (56 atoms): 860 to 904 s each on 32 vCPUs (AMD EPYC, Intel Xeon).", "a search by a learned potential (OrbMol-v2, with a cheap continuum), with single points and forces by B3LYP-D4 in C-PCM water in PySCF, 2 runs (19 to 23 atoms): 148 to 354 s each on 16 vCPUs (AMD EPYC, Intel Xeon).", "a search by a learned potential (OrbMol-v2, with a cheap continuum), with single points by B3LYP-D4 in C-PCM water in PySCF (4 atoms): 33 s on 16 vCPUs (Intel Xeon)."]}